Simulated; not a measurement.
{"material": "amorphous In₄₃Sn₃₂Al₂₅ oxide", "nominal_atomic_percent": {"Al": 9.4, "In": 16.17, "O": 62.41, "Sn": 12.03}, "how_its_cells_were_made": "The learned potential PET-MAD-S 1.6 cooled 6 melts of about 102 atoms (starting temperature 3700 K) at 80 to 82 K/ps, with its pressure corrected to DFT's, to 45% of their starting temperature, and then to 300 K in a few ps. VASP, in r²SCAN+rVV10 without spin, then relaxed each glass's atoms and volume at 0 K. Springs kept the hot anions from pairing. So fast a quench leaves more disorder than a real glass has, and the composition may really crystallise or unmix.", "cell": "Number 3 of 6. One cell's values scatter about the glass's.", "atoms_in_the_cell": {"Al": 10, "In": 16, "O": 63, "Sn": 12}, "structure": {"method": "A learned potential's quench, last relaxed in r²SCAN+rVV10 by our DFT code.", "cubic_cell_side_angstrom": 10.908, "positions_angstrom": {"Al": [[3.62, 0.47, 2.36], [10.47, 8.16, 0.77], [1.14, 5.0, 5.12], [9.08, 9.18, 3.37], [4.25, 10.36, 10.37], [1.39, 9.92, 0.29], [6.78, 9.41, 9.73], [2.33, 6.65, 0.55], [0.12, 3.28, 2.9], [6.48, 3.16, 7.08]], "In": [[6.87, 0.91, 4.33], [9.31, 4.71, 6.59], [5.38, 2.04, 0.71], [7.79, 3.35, 9.54], [10.24, 1.65, 5.84], [3.38, 4.08, 2.78], [5.33, 6.51, 2.46], [6.22, 8.45, 4.86], [1.79, 5.03, 8.51], [7.81, 6.81, 0.14], [7.86, 3.96, 1.87], [10.37, 7.13, 8.42], [9.72, 0.46, 9.89], [10.55, 4.3, 10.61], [1.01, 8.15, 5.42], [1.49, 0.24, 7.97]], "O": [[2.6, 9.61, 9.88], [3.48, 6.88, 10.07], [8.14, 10.3, 8.91], [7.84, 10.38, 2.98], [3.32, 1.21, 7.35], [5.33, 6.52, 4.64], [10.61, 9.63, 4.1], [1.48, 4.14, 3.59], [7.15, 7.74, 9.23], [5.98, 4.84, 6.54], [8.19, 3.17, 7.43], [8.58, 4.83, 0.01], [3.31, 5.97, 1.84], [7.42, 8.91, 0.48], [4.65, 7.09, 7.33], [5.36, 10.4, 5.2], [1.18, 0.6, 5.82], [10.75, 1.67, 3.62], [2.17, 4.55, 6.51], [10.71, 3.65, 5.59], [9.66, 2.48, 9.93], [10.29, 0.45, 7.78], [1.96, 2.95, 9.29], [2.33, 6.54, 5.04], [10.69, 6.28, 4.96], [5.87, 2.43, 8.54], [1.02, 0.56, 10.08], [4.19, 4.11, 4.7], [1.62, 7.16, 8.06], [5.01, 9.31, 9.15], [6.04, 0.01, 10.74], [5.78, 6.42, 0.45], [5.58, 4.27, 2.5], [5.63, 8.52, 2.88], [1.35, 8.12, 0.84], [0.58, 2.99, 1.18], [8.53, 0.37, 5.67], [10.43, 8.7, 7.01], [5.46, 0.81, 2.54], [4.1, 10.06, 1.22], [10.47, 9.86, 0.31], [8.29, 8.02, 4.42], [7.59, 6.08, 2.29], [1.37, 5.41, 10.67], [8.67, 6.49, 7.31], [2.67, 9.53, 7.1], [3.73, 1.16, 10.22], [2.35, 9.48, 4.46], [8.01, 5.09, 4.89], [1.79, 0.11, 1.73], [6.62, 5.16, 9.03], [3.91, 4.66, 8.3], [3.05, 0.96, 3.96], [3.36, 2.21, 1.69], [4.39, 3.62, 10.63], [10.58, 4.99, 8.47], [7.29, 2.53, 0.48], [7.56, 2.75, 3.55], [9.81, 4.53, 2.64], [9.7, 7.85, 2.29], [7.08, 8.68, 6.76], [6.04, 2.36, 5.62], [9.83, 7.22, 10.4]], "Sn": [[8.77, 9.84, 7.04], [3.91, 5.64, 5.99], [3.46, 10.83, 5.67], [9.09, 6.26, 3.65], [6.25, 4.1, 4.47], [3.34, 8.23, 8.52], [6.74, 6.71, 7.61], [3.9, 2.61, 8.71], [1.11, 0.1, 3.78], [4.88, 5.41, 9.98], [1.97, 2.01, 0.19], [6.26, 9.97, 1.7]]}}, "density": {"method": "The volume that VASP's r²SCAN+rVV10 gave after the learned potential's quench.", "known_error": "It was 4% from the measured density (root mean square) in 45 oxide glasses and dense films.", "g_per_cm3": 5.81}, "thermal_conductivity": {"method": "Calculated by the harmonic theory of Allen and Feldman, in r²SCAN+rVV10 without spin, by our plane-wave PAW DFT code. That relaxed the cell's atoms again at its volume, to 0.003 eV/Å, and found its force constants by perturbation theory, at 500 eV and Γ. They were interpolated to 4×4×4 wavevectors, with the long-ranged forces of the Born charges. A mode's diffusivity sums its couplings to the others by the heat flux, and we gave that sum's delta function a Gaussian's standard deviation of 1.2 meV, which is four spacings of the lower half of the modes. The modes have Bose–Einstein statistics, and the structure is frozen at every temperature. Anharmonicity, the long free paths of sound waves, any electrons' heat and a film's interfaces are left out.", "known_error": "It usually reads low, and it failed its check on films. For about 55 bulk oxide glasses at room temperature, it gave a median 0.8 of the measured value, and 0.65 to 1.1 for eight in ten. About a quarter of those were measured as diffusivities, which we multiplied by our own heat capacities. For 19 oxide and nitride films the median was 0.8 too, but that range was 0.5 to 1.6, and it predicted the changes between one laboratory's films no better than assuming none. In–Zn and In–Ga–Zn oxides read 0.45 to 0.75, and no oxide of Hf or Zr could be checked. Other temperatures are nearly unchecked, and the cold values can be much lower still, as Si₃N₄'s was at 100 K.", "at_300_k_w_per_m_k": 0.733, "along_x_y_and_z_at_300_k_w_per_m_k": [0.776, 0.678, 0.745], "by_temperature_w_per_m_k": {"100 K": 0.375, "150 K": 0.511, "200 K": 0.611, "250 K": 0.682, "300 K": 0.733, "400 K": 0.796, "500 K": 0.83, "600 K": 0.851}}, "dielectric_response": {"method": "Perturbation theory in r²SCAN+rVV10 by our DFT code, on a shifted 2×2×2 mesh, with the ions' part from the harmonic modes at Γ. One soft mode can dominate that part in a cell.", "known_error": "These weren't themselves checked against measurements. In 356 oxide cells both constants were a median 2% above those of a method in VASP, whose static constant erred by about 25% against measured oxides. That one was 1.6 to 1.8 times too high for five of nine films with much La or Zr, and only 0.4 to 0.6 of the four highest measured constants, those of Nb₂O₅, SrTa₂O₆, LaLuO₃ and a bismuth borate.", "electronic_dielectric_constant": 3.88, "static_dielectric_constant": 12.0, "mean_born_charges_e": {"Al": 2.83, "In": 3.25, "O": -2.03, "Sn": 3.96}}, "run_times": ["r²SCAN+rVV10 relaxation, perturbation theory with a field and Allen–Feldman sums in our DFT code (101 atoms): 685 s on 16 vCPUs (AMD EPYC)."]}